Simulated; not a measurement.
{"material": "amorphous SiO₂/largely crystalline HfO₂ with an oxide layer of 75% Nd and 25% Mo", "family": "dipole layers between amorphous silica and largely crystalline hafnia", "design": {"dopant": "Nd", "codopant": "Mo", "share": 25}, "added_cations_1e14_per_cm2": {"Mo": 1.81, "Nd": 5.44}, "method": "Learned potentials made this structure. NEP89 quenched the two films, and PET-MAD relaxed them, and then, with every mass set to 25 u, melted the middle of the stack at 5000 K, held it at 3200 K for 4.5 ps, cooled it to 1400 K in 9 ps and then to 100 K, and relaxed it. r²SCAN in our DFT code at 500 eV (PAW, Γ point, dipole correction) then relaxed it for up to 12 steps, towards 0.12 eV/Å. Atoms tagged 0 stayed where the potentials put them, and those tagged 2 moved as one body. The undoped stacks' and crystalline oxides' values were calculated beforehand in our DFT code, with the same PAW files. A threshold shift is the vacuum step of a blank, which is the same stack with a layer of HfO₂, less this stack's. The learned potential is poor for open 4f shells, so it melted La in place of Nd, and only the DFT relaxation tells the two apart. There Nd is trivalent, with its 4f electrons held in the core, so their levels are left out of the gap.", "check_against_measurements": "This method missed its check: for six elements, differences between mean shifts were 0.32 V off, where 0.25 was allowed and predicting no change gives 0.44. That supports a large change's direction, and not its size. The other quantities are unchecked. No measured shift was compared for Mo. No measured shift was compared for Nd.", "limits": "There is no silicon channel, gate metal or fixed charge, and the layer was put at the interface by hand. The potentials have no explicit long-range electrostatics. PET-MAD's energies favour large dipoles more than r²SCAN's do, so it probably exaggerates differences between layers. The slab's free faces can set its gap. The melt's height is fixed by an assumed volume for each oxide, which the added thickness mostly repeats.", "note": "This is one small glass. Its step scatters from glass to glass by 0.6 to 1.2 V, depending on the layer, so only the mean of many is a prediction. A state's shares are as our DFT code divides it among the atoms, and another division would give other shares.", "caution": "Some of these results are doubtful; see the notes after them.", "zero_of_the_shifts": "The blank only adds HfO₂ to HfO₂, which should shift nothing, yet its vacuum step lies 0.26 ± 0.05 V from that of the stack with no layer, for an unknown cause. So the zero of these shifts is unsure by about that much, and those from the blank were mostly more negative than the measured ones.", "threshold_shift_of_all_cells_V": {"mean": -0.444, "standard_error": 0.076, "cells": 126, "mean_from_the_stack_with_no_layer": -0.181}, "r2SCAN": {"vacuum_step_hafnia_less_silica_eV": -2.305, "slab_gap_eV": 3.162, "highest_filled_state_shares": {"Si": 0.01, "O": 0.95, "Hf": 0.01, "Nd": 0.02, "Mo": 0.0}, "lowest_empty_state_shares": {"Si": 0.01, "O": 0.41, "Hf": 0.0, "Nd": 0.02, "Mo": 0.56}, "threshold_shift_V": 0.9, "largest_force_left_eV_per_angstrom": 0.274, "dopants": {"Mo": {"effective_coordination_number": 4.18, "oxygen_bond_angstrom": 1.798, "share_of_its_oxygens_on_Si": 0.22, "share_of_its_oxygens_on_Hf": 0.11}, "Nd": {"effective_coordination_number": 5.5, "oxygen_bond_angstrom": 2.397, "share_of_its_oxygens_on_Si": 0.23, "share_of_its_oxygens_on_Hf": 0.5}}, "Si_O_Si_bridges": 44, "oxygens_on_one_Si": 8, "O_O_bonds": 0}, "structure_from_the_learned_potentials": {"cell_angstrom": [10.5, 10.5, 30.0], "elements": "Si O Si O O Si Si O Si O O O O Si O Si O O O O Si O Si O O Si Si Si O O O O Si O O Si O O O Si O O O Si O Si O O O O O O O Si Si O O O O O O O Si Si Si O Si O O Si O O O Hf O O O Hf Hf O Hf O O O O O O O O O O Hf O O O Hf O O O Hf O O O O O Hf O O O Hf O Hf O Hf Hf O Hf O O O O O Hf Hf O Hf Hf O O O Hf O Hf Hf O O Hf O O O Hf O Hf Hf Nd O Nd O Mo O O O O O Mo O O O O Nd Nd Nd Nd O O O O", "tags": "00001100011011111111101000011110101011010100110101001100111000000000110012211121221212212221111111212211222122122122121112221111221221122122211111111111111111111111111", "positions_angstrom": [[4.75, 7.036, 8.751], [2.42, 5.132, 6.005], [0.911, 1.338, 6.27], [9.968, 1.146, 5.501], [8.134, 0.05, 12.003], [7.198, 5.521, 9.415], [4.015, 5.354, 6.383], [6.361, 6.863, 8.961], [9.177, 10.267, 5.934], [1.894, 9.234, 9.37], [5.619, 0.458, 12.603], [8.077, 5.046, 8.104], [2.17, 2.581, 12.722], [2.988, 10.438, 9.909], [6.296, 4.357, 10.085], [10.236, 7.994, 12.783], [2.373, 4.094, 10.596], [10.048, 7.524, 9.648], [4.311, 0.534, 9.103], [1.34, 0.953, 14.622], [1.546, 4.81, 9.437], [4.184, 5.686, 7.992], [4.6, 8.468, 11.344], [8.884, 2.545, 8.216], [4.571, 6.675, 5.594], [6.017, 2.934, 6.358], [1.333, 4.062, 6.598], [6.644, 0.044, 11.389], [0.034, 6.586, 11.985], [5.353, 5.198, 12.39], [3.556, 9.692, 11.244], [9.097, 10.41, 7.574], [0.857, 2.025, 13.525], [2.568, 8.235, 5.614], [2.318, 1.346, 10.443], [8.727, 3.839, 7.242], [10.397, 9.254, 11.738], [6.705, 1.046, 10.096], [7.56, 3.459, 6.153], [9.805, 6.202, 10.583], [10.188, 4.301, 6.605], [6.877, 3.077, 12.451], [1.618, 2.688, 5.764], [0.97, 7.788, 8.966], [1.842, 6.415, 9.17], [9.694, 0.188, 11.513], [4.386, 8.223, 7.69], [10.352, 1.269, 12.473], [6.209, 0.022, 7.61], [9.722, 0.691, 9.985], [0.701, 8.116, 7.432], [10.209, 9.089, 5.413], [10.478, 4.878, 9.919], [2.855, 2.682, 11.258], [6.171, 10.5, 5.98], [0.667, 1.459, 7.87], [8.204, 5.992, 10.648], [4.468, 2.838, 11.323], [4.199, 7.361, 10.227], [5.818, 1.536, 5.518], [7.659, 10.104, 5.404], [1.819, 3.884, 8.12], [4.148, 8.184, 6.068], [5.887, 1.155, 8.719], [1.2, 8.951, 6.128], [4.926, 4.071, 5.965], [9.696, 1.158, 8.46], [5.078, 9.391, 5.478], [10.396, 3.184, 14.081], [5.756, 3.85, 11.591], [1.77, 10.483, 6.14], [5.759, 2.565, 7.928], [6.436, 7.784, 20.777], [4.372, 2.559, 24.172], [0.371, 9.563, 22.584], [6.892, 4.398, 20.947], [3.793, 6.454, 19.578], [2.833, 0.648, 19.143], [7.038, 7.809, 23.069], [6.729, 4.2, 16.241], [4.374, 6.058, 24.171], [3.228, 0.81, 24.594], [7.169, 2.534, 18.775], [5.671, 7.808, 24.541], [1.191, 7.81, 20.777], [0.374, 6.061, 22.583], [5.622, 9.562, 22.585], [6.388, 6.114, 18.523], [0.419, 4.309, 24.538], [8.148, 2.559, 22.78], [8.15, 6.06, 22.778], [2.41, 7.853, 18.82], [6.53, 9.604, 18.764], [9.888, 1.111, 19.835], [10.451, 10.128, 16.724], [5.544, 5.893, 20.441], [8.075, 8.261, 17.037], [1.671, 0.77, 20.981], [8.478, 4.31, 24.591], [0.174, 5.926, 20.445], [5.619, 2.561, 22.585], [3.23, 7.81, 24.593], [1.372, 5.994, 18.816], [2.923, 0.676, 17.222], [0.368, 2.558, 22.581], [9.623, 2.558, 24.168], [3.227, 4.31, 24.596], [2.013, 2.617, 19.078], [5.669, 4.308, 24.541], [9.626, 9.558, 24.172], [6.881, 0.785, 21.004], [9.623, 6.058, 24.169], [0.422, 0.81, 24.54], [6.037, 2.566, 20.362], [1.787, 4.31, 23.068], [2.9, 9.56, 22.781], [5.368, 5.385, 16.838], [5.622, 6.059, 22.584], [6.121, 9.047, 10.996], [8.989, 6.465, 19.586], [1.675, 4.415, 20.971], [8.48, 0.811, 24.596], [4.374, 9.56, 24.17], [7.037, 0.81, 23.07], [3.762, 9.227, 19.622], [0.157, 9.757, 20.475], [7.706, 7.885, 18.86], [3.639, 4.598, 17.279], [2.897, 2.56, 22.783], [2.901, 6.058, 22.781], [2.847, 4.519, 19.072], [5.67, 0.811, 24.543], [1.786, 0.809, 23.066], [1.771, 10.15, 16.054], [0.709, 8.258, 14.06], [8.149, 9.56, 22.788], [1.788, 7.81, 23.067], [4.586, 1.15, 19.964], [8.48, 7.807, 24.595], [0.421, 7.811, 24.54], [7.036, 4.31, 23.067], [9.835, 4.055, 19.99], [5.546, 9.781, 20.413], [0.536, 2.582, 20.483], [8.408, 4.488, 18.172], [9.598, 3.454, 16.457], [7.81, 2.722, 14.513], [1.373, 9.638, 18.92], [5.109, 10.263, 14.269], [8.712, 5.188, 14.274], [5.052, 6.526, 15.32], [6.368, 9.132, 14.693], [4.572, 4.04, 20.008], [1.284, 5.392, 14.921], [10.125, 4.861, 15.343], [8.08, 0.862, 15.767], [2.434, 8.149, 16.832], [9.736, 5.983, 16.646], [4.604, 7.913, 12.847], [6.654, 6.622, 13.466], [8.919, 9.278, 15.232], [2.851, 7.141, 14.576], [8.362, 0.583, 18.028], [9.009, 9.143, 19.697], [8.69, 7.922, 13.261], [3.479, 9.602, 14.702], [5.33, 1.154, 15.213]]}, "structure_after_r2SCAN": {"cell_angstrom": [10.5, 10.5, 30.0], "elements": "Si O Si O O Si Si O Si O O O O Si O Si O O O O Si O Si O O Si Si Si O O O O Si O O Si O O O Si O O O Si O Si O O O O O O O Si Si O O O O O O O Si Si Si O Si O O Si O O O Hf O O O Hf Hf O Hf O O O O O O O O O O Hf O O O Hf O O O Hf O O O O O Hf O O O Hf O Hf O Hf Hf O Hf O O O O O Hf Hf O Hf Hf O O O Hf O Hf Hf O O Hf O O O Hf O Hf Hf Nd O Nd O Mo O O O O O Mo O O O O Nd Nd Nd Nd O O O O", "tags": "00001100011011111111101000011110101011010100110101001100111000000000110012211121221212212221111111212211222122122122121112221111221221122122211111111111111111111111111", "positions_angstrom": [[4.75, 7.036, 8.751], [2.42, 5.132, 6.005], [0.911, 1.338, 6.27], [9.968, 1.146, 5.501], [8.144, 0.009, 12.007], [7.224, 5.547, 9.427], [4.015, 5.354, 6.383], [6.361, 6.863, 8.961], [9.177, 10.267, 5.934], [1.902, 9.267, 9.372], [5.534, 0.586, 12.447], [8.077, 5.046, 8.104], [2.126, 2.763, 12.691], [3.004, 10.454, 9.949], [6.305, 4.433, 10.16], [10.336, 8.075, 12.838], [2.5, 4.158, 10.54], [10.061, 7.542, 9.662], [4.338, 0.53, 9.14], [1.342, 1.008, 14.454], [1.586, 4.831, 9.431], [4.184, 5.686, 7.992], [4.568, 8.431, 11.392], [8.884, 2.545, 8.216], [4.571, 6.675, 5.594], [6.017, 2.934, 6.358], [1.333, 4.062, 6.598], [6.66, 0.052, 11.38], [0.026, 6.664, 12.02], [6.03, 5.013, 12.784], [3.546, 9.664, 11.273], [9.097, 10.41, 7.574], [0.828, 2.15, 13.451], [2.568, 8.235, 5.614], [2.439, 1.405, 10.518], [8.727, 3.839, 7.242], [10.451, 9.342, 11.786], [6.763, 0.972, 10.043], [7.56, 3.459, 6.153], [9.839, 6.233, 10.618], [10.188, 4.301, 6.605], [7.1, 2.787, 12.22], [1.618, 2.688, 5.764], [0.97, 7.788, 8.966], [1.86, 6.432, 9.142], [9.691, 0.238, 11.511], [4.386, 8.223, 7.69], [10.288, 1.389, 12.44], [6.209, 0.022, 7.61], [9.735, 0.696, 9.98], [0.701, 8.116, 7.432], [10.209, 9.089, 5.413], [10.539, 4.905, 9.983], [2.942, 2.783, 11.292], [6.171, 10.5, 5.98], [0.667, 1.459, 7.87], [8.24, 6.025, 10.644], [4.534, 3.015, 11.515], [4.21, 7.353, 10.229], [5.818, 1.536, 5.518], [7.659, 10.104, 5.404], [1.819, 3.884, 8.12], [4.148, 8.184, 6.068], [5.887, 1.155, 8.719], [1.2, 8.951, 6.128], [4.926, 4.071, 5.965], [9.696, 1.158, 8.46], [5.078, 9.391, 5.478], [10.398, 3.28, 14.121], [5.988, 3.81, 11.677], [1.77, 10.483, 6.14], [5.759, 2.565, 7.928], [6.806, 8.648, 20.546], [4.701, 3.426, 23.952], [0.701, 10.43, 22.364], [7.227, 5.245, 20.748], [4.133, 7.265, 19.453], [3.208, 1.493, 18.905], [7.367, 8.676, 22.849], [6.928, 4.902, 16.116], [4.704, 6.925, 23.951], [3.558, 1.677, 24.374], [7.561, 3.354, 18.581], [6.0, 8.675, 24.322], [1.543, 8.67, 20.586], [0.703, 6.928, 22.363], [5.952, 10.429, 22.365], [6.756, 6.921, 18.348], [0.748, 5.176, 24.318], [8.477, 3.426, 22.56], [8.48, 6.927, 22.558], [2.765, 8.652, 18.77], [6.98, 10.48, 18.486], [10.252, 1.953, 19.635], [10.563, 10.721, 16.66], [5.922, 6.751, 20.227], [8.38, 8.701, 16.693], [2.045, 1.622, 20.755], [8.808, 5.176, 24.371], [0.47, 6.753, 20.234], [5.949, 3.428, 22.365], [3.56, 8.677, 24.373], [1.694, 6.828, 18.67], [3.157, 1.436, 16.984], [0.698, 3.425, 22.361], [9.953, 3.425, 23.948], [3.557, 5.177, 24.376], [2.367, 3.449, 18.86], [5.999, 5.175, 24.321], [9.956, 10.425, 23.952], [7.236, 1.636, 20.804], [9.952, 6.925, 23.949], [0.751, 1.677, 24.321], [6.413, 3.402, 20.114], [2.116, 5.177, 22.848], [3.23, 10.427, 22.561], [5.629, 6.092, 16.802], [5.952, 6.926, 22.364], [6.127, 9.002, 11.158], [9.31, 7.295, 19.382], [2.025, 5.248, 20.767], [8.81, 1.678, 24.376], [4.703, 10.427, 23.95], [7.366, 1.676, 22.85], [4.151, 10.075, 19.415], [0.494, 10.618, 20.222], [8.085, 8.722, 18.547], [3.739, 5.546, 17.01], [3.227, 3.427, 22.563], [3.23, 6.925, 22.562], [3.157, 5.35, 18.867], [6.0, 1.678, 24.323], [2.116, 1.676, 22.846], [1.947, 10.656, 16.129], [0.91, 8.334, 14.017], [8.478, 10.427, 22.568], [2.118, 8.676, 22.847], [5.001, 1.995, 19.629], [8.809, 8.674, 24.375], [0.75, 8.678, 24.32], [7.366, 5.176, 22.847], [10.174, 4.893, 19.786], [5.974, 10.634, 20.127], [0.886, 3.423, 20.258], [8.698, 5.314, 18.009], [9.789, 3.776, 16.595], [7.727, 3.268, 14.335], [1.747, 10.478, 18.673], [5.267, 10.738, 14.232], [8.935, 5.398, 14.219], [5.318, 7.216, 15.319], [6.586, 9.642, 14.566], [5.005, 4.891, 19.567], [1.505, 5.488, 14.773], [10.356, 5.021, 15.266], [8.231, 1.415, 15.518], [2.637, 8.746, 16.775], [10.098, 6.309, 16.465], [4.517, 7.766, 12.848], [6.782, 6.981, 13.542], [9.129, 9.926, 14.985], [2.929, 7.432, 14.728], [8.837, 1.522, 17.682], [9.44, 9.974, 19.325], [8.827, 8.116, 13.431], [3.69, 10.032, 14.716], [5.54, 1.771, 14.952]]}, "notes_on_the_results": {"known_limit": "Where our DFT code holds a lanthanide's 4f shell in the core, it uses pslibrary's PAW files with an added f projector. That projector was set by agreement with VASP, so a repeat in VASP isn't wholly independent. "}, "run_times": ["melt and quench of 2 cells with the learned potential PET-MAD, 64 runs (167 atoms): 3,159 to 6,174 s each on 4 vCPUs (AMD EPYC).", "r²SCAN relaxation in our DFT code, 128 runs (167 atoms): 173 to 892 s each on 16 vCPUs (AMD EPYC, Intel Xeon).", "HSE06 single point in our DFT code, 4 runs (167 atoms): 528 to 905 s each on 16 vCPUs (AMD EPYC)."]}